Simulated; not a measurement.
{"formula": "ScPd4Ag", "space_group": "C2/m", "property": "orbital make-up of the electronic states", "method": {"name": "r²SCAN, with Löwdin's projections of the states", "program": "our DFT code", "known_error": "In our tests on 61 crystals, our DFT code and VASP agreed within 0.05 eV on a centre and 1 point on a share nine times in ten, but another choice of orbitals often changes a share by 10 to 60% of itself, and typically moves a centre by 0.1 eV, or by 0.3 for an early metal's d and 0.7 for a metal's p."}, "notes": ["Our DFT code projects the states on free atoms' orbitals, made orthogonal by Löwdin's method, and our own script averages over energy, so counts and shares are approximate.", "A shell's centre is the mean energy of the middle 80% of its filled states, over all its element's atoms, and its marks are the means around their 10% and 90% points. Its count includes its share of the bonds, so a formally empty shell has one too.", "Energies are from the Fermi level, and states are counted down to −12 eV, or −17 for Sc 3d. A shell may have gaps between its marks, so its centre is a mean and needn't be a level. Weight in a distant band can pull a mark far out, and the centre too.", "Densities of states are of both spins, and are converged to about 5%, except beside narrow peaks and in dips. Those at the Fermi level are averaged over about 0.1 eV, so beside a steep edge they take in its tail.", "The d shell of Sc is wide enough to take in part of the neighbours' states, so its weight in the filled states and at the Fermi level can be too high."], "caution": "Some of these results are doubtful; see the notes after them.", "values": {"filled_shells": {"Sc 3d": {"electrons_per_atom": 1.6, "centre_eV": -2.68, "lower_mark_eV": -4.9, "upper_mark_eV": -0.6}, "Pd 4d": {"electrons_per_atom": 9.4, "centre_eV": -2.57, "lower_mark_eV": -4.5, "upper_mark_eV": -0.9}, "Ag 4d": {"electrons_per_atom": 9.8, "centre_eV": -4.86, "lower_mark_eV": -5.5, "upper_mark_eV": -2.6}}, "states_at_the_fermi_level_per_eV_per_atom": 0.37, "mean_states_per_eV_per_atom_in_ranges_from_the_fermi_level": {"−1.5 to 0 eV": 1.17, "−0.3 to 0 eV": 0.35, "0 to 0.3 eV": 0.38, "0 to 1.5 eV": 0.36}, "shares_at_the_fermi_level_percent": {"Pd 4d": 40, "Sc 3d": 16, "Ag 4d": 3, "the rest": 40}, "states_at_the_fermi_level_per_eV_per_atom_of_its_element": {"Sc 3d": 0.36, "Pd 4d": 0.22, "Ag 4d": 0.062}}, "structure": {"cell": {"a": 9.021, "b": 3.887, "c": 5.73, "beta": 108.45}, "sites": [["Sc", "2a", 0, 0, 0], ["Pd", "4i", 0.3346, 0, 0.1683], ["Pd", "4i", 0.3349, 0, 0.6727], ["Ag", "2c", 0, 0, 0.5]], "relaxed_in": "r²SCAN", "starting_structure": "a calculated one from the Alexandria database"}, "ground_state": {"method": "r²SCAN", "program": "our DFT code", "energy_above_hull_meV_per_atom": 76, "magnetic_order": "none"}, "notes_on_the_results": {"notes": ["Within 1.5 eV of the Fermi level the density of states, per eV and atom and averaged over about 0.1 eV, is highest (1.72) at −0.80 eV. Within 1.5 eV of the Fermi level it is lowest (0.31) at +0.45 eV.", "The rest of the states lies in shells that aren't named, such as most elements' outer s, or in no orbital, as between the atoms. At the Fermi level it is so large that the named shells are a poor description. Most metals' empty p shells aren't projected on, so their neighbours' counts and shares take in part of that weight."]}, "run_times": {"this_property": ["Our DFT code, r²SCAN single point with density of states (6 atoms, 700 k-points, 4,332-point k-mesh for the density of states): 34 s on 16 vCPUs (AMD EPYC)."]}}